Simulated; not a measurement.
{"formula": "Tl2Hg3S4", "space_group": "C2/c", "property": "refractive index and optical absorption", "method": {"name": "r²SCAN+rVV10 by independent particles, moved to HSE06's gap, without excitons, local fields, phonons or spin–orbit coupling", "program": "dft", "known_error": "In our tests on 54 crystals with direct gaps over 1.2 eV, it missed the refractive index measured below the gap by 3% on average, while Abbe numbers were about a quarter too high, and absorption near the edge was often only half the measured."}, "notes": ["If p, d or f levels of Tl and Hg form a band edge, spin–orbit coupling mixes them, which can brighten a weak or forbidden transition, though not one that parity forbids, and can shrink the spread between polarisations.", "The onsets share the error of HSE06's gap. In our tests on 150 semiconductors to which it gave 1 to 4 eV, HSE06 missed the measured gap by 0.3 eV on average, and was up to about 1 eV too narrow in ionic ones.", "Coordinates of k are in the reciprocal axes of the conventional cell.", "The remaining notes are on the crystal's structure and ground state.", "The gap in r²SCAN+rVV10 is typically 20 to 30% too narrow, by our tests."], "caution": "Some of these results are doubtful; see the notes after them.", "structure": {"cell": {"a": 11.538, "b": 6.734, "c": 12.999, "beta": 114.91}, "sites": [["Tl", "8f", 0.1744, 0.0786, 0.0499], ["Hg", "4e", 0, 0.125, 0.25], ["Hg", "8f", 0.059, 0.3869, 0.6527], ["S", "8f", 0.0888, 0.3516, 0.4265], ["S", "8f", 0.1804, 0.1117, 0.7556]], "relaxed_in": "r²SCAN+rVV10", "starting_structure": "a measured one from the Crystallography Open Database"}, "values": {"refractive_index_at_long_wavelengths": 2.87, "electronic_permittivity": 8.24, "refractive_index_at_589_nm": 3.25, "refractive_index_at_589_nm_by_polarisation": {"at 16° from a": 3.13, "at 41° from c": 3.25, "along b": 3.38}, "birefringence_at_long_wavelengths": 0.241, "birefringence_at_589_nm": 0.25, "abbe_number": null, "onset_of_direct_absorption_at_1_per_μm_eV": 2.46, "onset_above_band_gap_eV": 0.14, "onset_of_direct_absorption_at_10_per_μm_eV": 2.72, "direct_absorption_at_589_nm_per_μm": 0, "efficiency_of_an_ideal_solar_cell_0.5_μm_thick_by_direct_absorption_percent": 12.7}, "measured": ["The measured optical gap is 2.05 eV, at an unstated temperature, taken here to be of the form with space group C2/c (Johnsen et al., Chemistry of Materials, 2011).", "A measured optical gap includes the effect of vibrations, which usually narrow it, by as much as 1 eV in the widest gaps. The exciton's binding lowers it too, and only some calculations include that. It can lie above a calculated one where the gap is indirect or forbidden, or where it is read from a Tauc plot, which depends on the kind of transition that is assumed."], "ground_state": {"method": "r²SCAN+rVV10", "program": "dft", "energy_above_hull_meV_per_atom": 0, "magnetic_order": "none"}, "notes_on_the_results": {"notes": ["Every transition is moved up by 0.40 eV, which makes the least direct gap 2.38 eV, as in HSE06. The band gap in HSE06 is 2.32 eV, and without phonons nothing is absorbed between the two.", "The transition across r²SCAN+rVV10's least direct gap, at the zone-boundary point k = (0.5, 0.5, 0), is forbidden or nearly so: its Kane energy 2|p|²/m is under 0.01 eV. The first transition at that point whose mean Kane energy is 1 eV or more lies 0.22 eV higher.", "Some polarisation reaches 1 per μm at 2.42 eV, and at 2.54 eV all of them do, a spread of 0.13 eV. The first polarisation lies nearly perpendicular to the ab plane and the last nearly perpendicular to the bc plane, 68° apart.", "Up to 9 eV, the mean ε₂, smoothed, has a peak of 13 at 3.7 eV.", "The mean index rises by 0.5553 from 656 to 486 nm, for an Abbe number of 4.1, which doesn't count, since the crystal absorbs at or near those wavelengths.", "Sunlight (AM1.5G) offers 8.7 mA/cm² above the band gap of 2.32 eV, of which a film 500 nm thick on a mirror, with no reflection at its front, absorbs 6.9 by direct transitions. With only the radiative loss of a perfect absorber with that gap, a film's efficiency would be 12.7%.", "Spin–orbit coupling, which is left out, narrows the least direct gap by 0.13 eV, and may move the onsets by as much."]}, "run_times": {"this_property": ["HSE06 single point with band energies (18 atoms, 24 k-points, bands at 4 k-points): 91 s on 16 vCPUs (Intel Xeon).", "r²SCAN+rVV10 single point with independent-particle optics, 2 runs (18 atoms, 50 k-points): 31 s (1 k-point for the optics, 32 empty bands) and 2.6 min (83 empty bands) on 16 vCPUs.", "Together these used 74 vCPU-minutes."]}}